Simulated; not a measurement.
{"formula": "Cs2HfF6", "space_group": "P-3m1", "property": "point defect", "of": {"defect": "Ba on Cs's site"}, "method": {"name": "HSE06 supercell at one k-point, with the atoms held where r²SCAN left them after a search in PBEsol, and corrected for its size", "program": "VASP 6.6.1, with our DFT code for the band gap and the permittivities, and pydefect 0.10.1 for the correction"}, "notes": ["Charges from +1 to −1 were calculated, in a supercell of 54 atoms whose images lie 10.0 Å apart. There, at one mean-value k-point, away from Γ, VASP relaxed eleven defect structures with PBEsol, and then, with r²SCAN, the best at each charge that the defect held. A relaxation stops, often at its first step in the second functional, once it is predicted to gain under 4 meV more in the first or 8 meV in the second, and that gain is counted. One that runs out of steps may have up to 50 meV left. The size correction (after Kumagai and Oba) uses a static permittivity of 7.2 to 7.5 by axis.", "Only the nearest neighbours are listed, so longer bonds may be left out.", "The remaining notes are on the crystal's structure and ground state.", "The gap of a halide in r²SCAN is typically 25 to 35% too narrow, by our tests."], "caution": "Some of these results are doubtful; see the notes after them.", "structure": {"cell": {"a": 6.382, "c": 4.982}, "sites": [["Cs", "2d", "1/3", "2/3", 0.3033], ["Hf", "1a", 0, 0, 0], ["F", "6i", 0.1514, 0.8486, 0.7778]], "relaxed_in": "r²SCAN", "starting_structure": "a measured one from the Crystallography Open Database"}, "values": {"host_band_gap_eV": 9.58, "stable_charges": [1, 0], "further_charges_may_be_stable": true, "transition_levels": [{"charges": "+1/0", "above_valence_band_eV": null, "below_conduction_band_eV": null}]}, "ground_state": {"method": "r²SCAN", "program": "our DFT code", "energy_above_hull_meV_per_atom": 0, "magnetic_order": "none"}, "notes_on_the_results": {"notes": ["VASP then ran HSE06 on two of the defect's structures and on the perfect cell, with the atoms held. Those are the states that were stable in r²SCAN or might become so, and the hybrid hasn't tested any other charge. The valence-band top is the perfect cell's highest level, moved by r²SCAN's step from its k-point to the true top, and the gap of 9.6 eV is HSE06's by our DFT code. These values leave out spin–orbit coupling, which narrows the ground state's gap by 0.06 eV.", "As the Fermi level rises through the gap, the defect's charge goes from +1 to 0. (+1/0) isn't settled: at a charge of 0, the study in r²SCAN, with self-interaction taken out, traps its electron, and the hybrid binds it less than that study does, and by under 0.6 eV if at all, on a structure from that study. It isn't known whether the defect can turn negative.", "Counting from the valence-band top, the study from r²SCAN's energies, in the same gap, has (+1/0) at 7.48 eV. That study's energy at a charge of 0 isn't plain r²SCAN's, whose self-interaction tends to spread a carrier. The trapped electron's energy is taken from its orbital, as calculated in the same structure without that carrier.", "At a charge of +1, it has 12 F at 2.82 to 3.37 Å, where Cs had 12 F at 3.10 to 3.30 Å.", "With self-interaction taken out, the study in r²SCAN traps an electron 2.09 eV from the conduction-band bottom, at a charge of 0. Methods can differ by half an eV or more on such a carrier, even on one structure.", "These further numbers aren't settled. A state at a charge of 0 isn't counted, since a carrier is bound less than in r²SCAN with its self-interaction taken out. If it is counted, then by HSE06's own states, at +1 and 0, (+1/0) lies 0.57 eV below the conduction-band bottom.", "No starting structure put a second electron into the first one's distortion, so a state with two may lie lower than any here, which would deepen its level or add one.", "HSE06 often makes so wide a gap too narrow, by a few tenths of an eV or, in the widest, by over 2 eV, so levels may lie further from one edge or both than is given, and one just inside the true gap may be missed.", "The remaining notes are on the crystal's structure and ground state.", "Learned potentials relaxed some other structures of this formula and put them higher, and DFT didn't calculate them, so one may still be lower."], "on_the_method": {"known_error": "Twenty donors' levels were 0.13 eV from measured ones on average, but the eight deeper than 0.1 eV were 0.3 off and the worst 1.2."}}, "run_times": {"this_property": ["Our DFT code, r²SCAN single point (9 atoms, 60 k-points): 3 s on 4 vCPUs (Intel Xeon Platinum 8488C).", "Our DFT code, HSE06 single point with band energies (9 atoms, 36 k-points, bands at 2 k-points): 36 s on 16 vCPUs (Intel Xeon).", "Our DFT code, r²SCAN single point with band energies (9 atoms, 150 k-points, bands at 4 k-points): 8 s on 4 vCPUs (Intel Xeon 6975P-C).", "Our DFT code, r²SCAN DFPT Γ-point phonons, permittivity and Born charges with their ground state (9 atoms, 60 k-points, further k-points of its own for the field's response): 32 s on 4 vCPUs (AMD EPYC).", "pydefect, finite-size charge corrections, 17 runs: 2 to 4 s each on 4 vCPUs, summing to 46 s.", "Its runs, timed or not, include those on the perfect crystal, and the semilocal search for the defect's structures."]}}